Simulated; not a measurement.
{"formula": "LiIn2CrF6", "space_group": "Fm-3m", "property": "refractive index and optical absorption", "method": {"name": "r²SCAN+U by independent particles, moved to HSE06's gap, without excitons, local fields, phonons or spin–orbit coupling", "program": "dft", "known_error": "We have no test on magnets, and in our tests on 54 other crystals with direct gaps over 1.2 eV, it missed the refractive index measured below the gap by 3% on average."}, "notes": ["In a magnet one shift for all transitions is crude, and those within an ion's own shell, which colour many such crystals, are missing.", "Spin–orbit coupling, which is left out, may change the gap and this spectrum.", "The onsets share the error of HSE06's gap. In our tests on 44 magnetic insulators of 3d metals, HSE06 missed the measured gap, mostly an edge of absorption, by 0.7 eV on average, and was usually too wide.", "The remaining notes are on the crystal's structure and ground state.", "In our tests on five chlorides and bromides, the gap in r²SCAN with a U was up to 1.5 eV too narrow. We have tested no fluoride, whose gap may be several eV too narrow.", "r²SCAN+U can choose the wrong magnetic order, or give one to a crystal that really has none."], "caution": "The crystal's structure or ground state is in some doubt; see the notes after the results.", "structure": {"cell": {"a": 8.195}, "sites": [["Li", "4a", 0, 0, 0], ["In", "8c", 0.25, 0.25, 0.25], ["Cr", "4b", 0.5, 0.5, 0.5], ["F", "24e", 0.2641, 0, 0]], "relaxed_in": "r²SCAN+U (U = 1 eV on Cr)", "starting_structure": "a calculated one from the Alexandria database"}, "values": {"refractive_index_at_long_wavelengths": 1.89, "electronic_permittivity": 3.58, "refractive_index_at_589_nm": 1.95, "abbe_number": 19, "onset_of_direct_absorption_at_1_per_μm_eV": 3.56, "onset_above_band_gap_eV": 0.36, "onset_of_direct_absorption_at_10_per_μm_eV": 4.57, "direct_absorption_at_589_nm_per_μm": 0, "efficiency_of_an_ideal_solar_cell_0.5_μm_thick_by_direct_absorption_percent": 1.0}, "ground_state": {"method": "r²SCAN+U", "program": "dft", "energy_above_hull_meV_per_atom": 61, "magnetic_order": "ferromagnetic", "kind_of_order_is_decided_in_this_method": false}, "notes_on_the_results": {"notes": ["Every transition is moved up by 0.87 eV, which makes the least direct gap 3.20 eV, as in HSE06. That is also its band gap.", "The transition across r²SCAN+U's least direct gap, at X, is forbidden or nearly so: its Kane energy 2|p|²/m is under 0.01 eV. The first transition at that point whose mean Kane energy is 1 eV or more lies 1.08 eV higher.", "Direct absorption that is under 1 per μm, but can still matter in a thick piece, begins at the least direct gap of 3.20 eV.", "Up to 10 eV, the mean ε₂, smoothed by 0.1 eV, has 5 peaks, of which the lowest in energy and the most prominent are 0.53 at 3.7 eV, 5.0 at 5.8 eV, 5.9 at 7.7 eV and 4.4 at 8.4 eV.", "Sunlight (AM1.5G) offers 1.1 mA/cm² above the band gap of 3.20 eV, of which a film 500 nm thick on a mirror, with no reflection at its front, absorbs 0.4. With only the radiative loss of a perfect absorber with that gap, a film's efficiency would be 1.0%.", "The remaining notes are on the crystal's structure and ground state.", "The magnetic order is undecided, since the lowest states are too close to rank with confidence.", "The gap depends on the order: in r²SCAN+U and on the same k-points, another state, with opposed spins and no net moment, has a gap that is 0.15 eV wider."]}, "run_times": {"this_property": ["HSE06 single point (10 atoms, 4×4×4 k-mesh, spin-polarised): 12 s on 16 vCPUs (AMD EPYC).", "r²SCAN+U single point with independent-particle optics (10 atoms, 432 k-points, 80 bands, k·p interpolation between the k-points, spin-polarised): 57 s on 4 vCPUs (Intel Xeon).", "r²SCAN+U single point with independent-particle optics (10 atoms, 432 k-points, 1 k-point for the optics, 20 empty bands, spin-polarised): 17 s on 4 vCPUs (Intel Xeon).", "Together these used 8.1 vCPU-minutes."]}}